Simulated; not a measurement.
{"formula": "SiSeS", "space_group": "Ima2", "property": "Raman spectrum", "method": {"name": "harmonic modes at Γ, from force constants by displacements in r²SCAN+rVV10, and Born charges and Raman tensors by perturbation theory in r²SCAN, with Placzek's formula for a powder's areas at 532 nm and 300 K, off resonance", "program": "The DFT code, with our own scripts for the modes, their symmetries and their areas", "known_error": "In our tests on 40 insulators, half of 110 measured Raman lines were met within 1.4%, and nine in ten within 7%; the line of largest area was the one that is measured strongest in 8 of 10 crystals (whose spectra we took from memory), and no efficiency was set against a measured one."}, "notes": ["Strongest means of largest area. Widths aren't calculated, and a narrow line may stand taller.", "Only a few kinds of bond are examined in naming a mode's motion, so it may also stretch others.", "Polar modes are given at their transverse frequencies, with only the Raman area that is scattered within about 15 cm⁻¹ of those. Their longitudinal and oblique waves scatter at other frequencies, and are left out of the lines, the total and the shares.", "Stability away from Γ wasn't calculated.", "The remaining notes are on the crystal's structure and ground state.", "The gap in r²SCAN+rVV10 is typically 20 to 30% too narrow, by our tests."], "caution": "Some of these results are doubtful; see the notes after them.", "structure": {"cell": {"a": 5.67, "b": 9.736, "c": 5.747}, "sites": [["Si", "4a", 0, 0, 0], ["Se", "4b", 0.25, 0.1278, 0.2209], ["S", "4b", 0.25, 0.6118, 0.2947]], "relaxed_in": "r²SCAN+rVV10", "starting_structure": "a calculated one from the Open Quantum Materials Database"}, "values": {"lines_allowed_by_symmetry": 15, "strongest_line_cm-1": 320, "strongest_line_percent_of_area": 50, "strongest_line_efficiency_1e-9_per_cm_per_sr": 1000, "total_efficiency_1e-9_per_cm_per_sr": 2000, "lines": [{"frequency_cm-1": 63, "symmetry": "B2", "area_percent_of_strongest": "<1", "kinetic_energy_and_motion": "Se 58%, S 40%"}, {"frequency_cm-1": 103, "symmetry": "A1", "area_percent_of_strongest": 34, "kinetic_energy_and_motion": "Se 76%, S 20%"}, {"frequency_cm-1": 132, "symmetry": "A2", "area_percent_of_strongest": 14, "kinetic_energy_and_motion": "Se 67%, Si 22%"}, {"frequency_cm-1": 152, "symmetry": "B1", "area_percent_of_strongest": 13, "kinetic_energy_and_motion": "S 38%, Si 35%, Se 27%"}, {"frequency_cm-1": 152, "symmetry": "A1", "area_percent_of_strongest": 8, "kinetic_energy_and_motion": "S 76%, Se 21%"}, {"frequency_cm-1": 152, "symmetry": "B2", "area_percent_of_strongest": 4, "kinetic_energy_and_motion": "S 53%, Se 41%"}, {"frequency_cm-1": 271, "symmetry": "B2", "area_percent_of_strongest": 14, "kinetic_energy_and_motion": "S 45%, Se 31%, Si 24%"}, {"frequency_cm-1": 277, "symmetry": "A2", "area_percent_of_strongest": "<1", "kinetic_energy_and_motion": "S 39%, Se 32%, Si 29%"}, {"frequency_cm-1": 320, "symmetry": "A1", "area_percent_of_strongest": 100, "kinetic_energy_and_motion": "S 43%, Se 43%"}, {"frequency_cm-1": 360, "symmetry": "B1", "area_percent_of_strongest": 1, "kinetic_energy_and_motion": "Si 80%, Se 16%; stretches Si–Se"}, {"frequency_cm-1": 414, "symmetry": "A2", "area_percent_of_strongest": 4, "kinetic_energy_and_motion": "S 50%, Si 48%; stretches Si–S"}, {"frequency_cm-1": 447, "symmetry": "B1", "area_percent_of_strongest": "<1", "kinetic_energy_and_motion": "Si 64%, S 35%; stretches Si–S"}, {"frequency_cm-1": 497, "symmetry": "B2", "area_percent_of_strongest": "<1", "kinetic_energy_and_motion": "Si 79%; stretches Si–Se"}, {"frequency_cm-1": 541, "symmetry": "A1", "area_percent_of_strongest": 2, "kinetic_energy_and_motion": "Si 59%, S 38%; stretches Si–S"}, {"frequency_cm-1": 586, "symmetry": "B2", "area_percent_of_strongest": 4, "kinetic_energy_and_motion": "Si 70%, S 30%; stretches Si–S"}], "optical_modes_by_where_symmetry_allows_them": {"Raman": "3A2", "Raman and infrared": "4A1 + 3B1 + 5B2"}, "mean_electronic_permittivity": 4.28}, "ground_state": {"method": "r²SCAN+rVV10", "program": "dft", "energy_above_hull_meV_per_atom": 18, "magnetic_order": "none"}, "notes_on_the_results": {"notes": ["In the vibration at 320 cm⁻¹, with the largest move of an atom taken as 0.1 Å, the first-order changes of length include +0.04 Å for Si–S (2.14 Å long) and +0.08 Å for Si–Se (2.27 Å long).", "With a least direct gap of only 2.79 eV in r²SCAN+rVV10, the Raman strengths are rough, and in our test a gap of 1.2 eV gave ZnO the wrong strongest line. They grow fast as a gap narrows, so any error in the gap shows in them, and a laser of 2.33 eV that is near the real gap, or above it, gives other strengths, by resonance."]}, "run_times": {"this_property": ["r²SCAN+rVV10 finite-difference Γ-point phonons with their ground state (6 atoms, 5×5×5 k-mesh): 38 s on 16 vCPUs (AMD EPYC).", "r²SCAN DFPT permittivity and Born charges with their ground state (6 atoms, 5×5×5 k-mesh, further k-points of its own for the field's response): 11 s on 16 vCPUs (AMD EPYC).", "r²SCAN DFPT Raman tensors and χ⁽²⁾ with their ground state (6 atoms, 4×4×4 k-mesh, further k-points of its own for the field's response): 53 s on 16 vCPUs (AMD EPYC).", "Together these used 27 vCPU-minutes."]}}